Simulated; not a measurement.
{"formula": "Na2[B(OH)4]Cl", "space_group": "P4/nmm", "property": "electric field gradients and quadrupole couplings", "method": {"name": "r²SCAN", "program": "dft", "known_error": "In our tests on 74 crystals, 83 quadrupole couplings of various elements lay typically 10% from the measured ones, and within 25% four times in five, though small ones can be far off."}, "notes": ["The gradients are for atoms at rest. Vzz is the tensor's principal value of largest size. A coupling is the size of eQVzz/h, for the isotope's tabulated quadrupole moment Q (Stone, IAEA, INDC(NDS)-0833, 2021).", "Our tests had no ²H. Where water or a CH₃, NH₃ or NH₄ group turns, a measured coupling is an average, and can be far smaller.", "The remaining notes are on the crystal's structure and ground state.", "The gap in r²SCAN is typically 20 to 30% too narrow, by our tests."], "caution": "Some of these results are doubtful; see the notes after them.", "structure": {"origin_choice": 2, "cell": {"a": 7.222, "c": 4.799}, "sites": [["Na", "4d", 0, 0, 0], ["H", "8i", 0.25, 0.0195, 0.4348], ["B", "2b", 0.75, 0.25, 0.5], ["O", "8i", 0.25, 0.5871, 0.3125], ["Cl", "2c", 0.25, 0.25, 0.7627]], "relaxed_in": "r²SCAN", "starting_structure": "a measured one from the Crystallography Open Database"}, "values": {"sites": {"Na": {"Vzz_1e21_V_per_m2": 1.01, "asymmetry": 0.4, "isotope": "23Na", "quadrupole_coupling_size_MHz": 2.53, "highest_NQR_line_MHz": 1.3}, "H": {"Vzz_1e21_V_per_m2": 4.09, "asymmetry": 0.08, "isotope": "2H", "quadrupole_coupling_size_MHz": 0.283, "highest_NQR_line_MHz": 0.218}, "B": {"Vzz_1e21_V_per_m2": 0.14, "asymmetry": 0.0, "isotope": "11B", "quadrupole_coupling_size_MHz": 0.138, "highest_NQR_line_MHz": 0.069}, "O": {"Vzz_1e21_V_per_m2": 12.3, "asymmetry": 0.82, "isotope": "17O", "quadrupole_coupling_size_MHz": 7.63, "highest_NQR_line_MHz": 2.08}, "Cl": {"Vzz_1e21_V_per_m2": 1.14, "asymmetry": 0.0, "Vzz_axis": "along c", "isotope": "35Cl", "quadrupole_coupling_size_MHz": 2.25, "highest_NQR_line_MHz": 1.12}}}, "ground_state": {"method": "r²SCAN", "program": "dft", "energy_above_hull_meV_per_atom": 0, "magnetic_order": "none"}, "notes_on_the_results": {"notes": ["By Löwdin's projections, Cl's p orbital along the axis of Vzz holds 1.88 electrons, and the two across it 1.90 each on average. These counts move charge from anions to cations, so they compare only between sites with like neighbours, and to about 0.03 electron. In our tests an imbalance of under 0.2 electron followed the gradient poorly.", "Where the asymmetry is near 1, Vzz's sign and axis say little."]}, "run_times": {"this_property": ["r²SCAN single point with electric field gradients (24 atoms, 144 k-points): 9 s on 4 vCPUs (AMD EPYC).", "r²SCAN single point (24 atoms, 144 k-points): 12 s on 4 vCPUs (AMD EPYC).", "Together these used 84 vCPU-seconds."]}}